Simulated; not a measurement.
{"formula": "HfV2", "space_group": "Fd-3m", "property": "sound speeds, the Debye temperature, and rough estimates of the thermal conductivity", "method": {"name": "Christoffel's equation for sound, starting from the crystal as relaxed in vdW-DF3-opt2", "program": "VASP 6.6.1", "run_in": "vdW-DF3-opt2", "by_quantity": ["Debye temperature, longitudinal speed of sound, transverse speed of sound: vdW-DF3-opt2, from the elastic constants"], "in_general": "The elastic constants, from strained cells in the ground state's own method, give the speeds and the Debye temperature. Cahill's model gives the conductivity of a glass, and Slack's formula a rough one for the crystal, with no scattering calculated and the anharmonicity guessed from Poisson's ratio. In our test on 51 measured crystals, with r²SCAN's elastic constants, Slack's was typically off by a factor of 2.6, either way. The ground state's own program gives the stresses. Our own scripts fit the elastic constants to them, and apply the published formulas."}, "values": {"longitudinal_sound_speed_of_a_polycrystal_in_km/s": 4.02, "shear_sound_speed_of_a_polycrystal_in_km/s": 0.61, "Debye_mean_of_the_sound_speeds_in_km/s": 0.69, "highest_sound_speed_in_any_direction_in_km/s": 4.05, "lowest_sound_speed_in_any_direction_in_km/s": 0.53, "acoustic_impedance_of_a_polycrystal_in_MRayl": 39.4, "Debye_temperature_from_the_elastic_constants_in_K": 82, "least_lattice_thermal_conductivity_at_300_K_by_Cahill's_model_in_W/(m_K)": 0.43, "lattice_thermal_conductivity_at_300_K_by_Slack's_formula_in_W/(m_K)": null}, "structure": {"origin_choice": 2, "cell": {"a": 7.245}, "sites": [["Hf", "8a", 0.125, 0.125, 0.125], ["V", "16d", 0.5, 0.5, 0.5]], "relaxed_in": "vdW-DF3-opt2", "starting_structure": "a measured one from the Crystallography Open Database"}, "notes_on_the_results": {"notes": ["Sound, from the elastic constants by VASP's vdW-DF3-opt2: in a polycrystal 4.02 km/s lengthwise and 0.61 in shear, from a bulk modulus of 153 GPa, a shear modulus of 3.6 GPa and a density of 9.79 g/cm³. Its acoustic impedance is 39.4 MRayl.", "The three waves' speeds in km/s are 4.05, 0.53 and 0.53 along a. Over all directions they range from 0.53 to 4.05.", "Debye temperature: 82 K, from a mean speed of 0.69 km/s, which is over the single crystal's directions and weights the slowest waves most.", "Cahill's model gives 0.43 W/(m K) at 300 K for the conductivity that its lattice would have as a glass, which is roughly the least that it could have.", "In vdW-DF3-opt2 it is a metal, whose electrons carry and scatter heat, so Slack's estimate is left out."]}, "run_times": {"this_calculation": ["The learned potential PET-OMat, finite-difference Hessian to precondition DFT's relaxation, 2 runs (6 atoms): 12 s each on 4 vCPUs (Intel Xeon).", "VASP, vdW-DF3-opt2 relaxation in a fixed cell for the elastic constants, 2 runs (6 atoms, 13×13×13 k-mesh): 7.7 min (2 steps) and 9.7 min (3 steps) on 16 vCPUs (AMD EPYC).", "Together these used 4.7 vCPU-hours."]}}